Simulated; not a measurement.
{"material": "Nb(110) on SnO₂(100) (rutile structure)", "family": "metal films on ceramics with which they would react", "design": {"metal": "Nb(110)", "substrate": "SnO2(100)"}, "interface": "Nb(110) on SnO₂(100) (rutile structure)", "metal_structure": "bcc", "model": "A clean film on a clean face, at 0 K. It is strained to a common cell with at least six of its atoms to a layer, and never to a smaller one or a multiple of that, even where the two lattices match, so it usually meets the face at many different sites. The work of adhesion is the work to part them, or twice the metal's surface energy if that is less. The contact angle follows from it by the Young–Dupré equation.", "method": "r²SCAN+rVV10 with PAW at 450 eV, in the DFT code. The learned potential PET-MAD searched for the face's reconstruction and the film's placing, and DFT relaxed the lowest that it found, with the ceramic's lower half held and the film's outer layers rigid. There is no dipole correction. Each material's crystal and surface energy, and an insulator's band edges, were calculated once beforehand, and aren't among this design's timed runs.", "check_against_measurements": {"summary": "This method failed its check. On 45 pairs that would react, changes in the work of adhesion were 1.3 J/m² from those of liquid drops, mostly read at second hand, where 0.45 was allowed and predicting none gives 0.94. Under half of the large changes had the right sign. The drops' works were divided by 0.78, for temperature. A real drop lies on the products of its reaction, while this film lies on the unreacted crystal. The angle was not scored, and the height and any barrier are unchecked.", "properties": {}}, "warnings": ["A barrier below about 1 eV may be no barrier at all, since r²SCAN's Fermi level stops near its own conduction edge, which lies up to 0.8 eV below HSE06's."], "caution": "Some of these results are doubtful; see the notes after them.", "work_of_adhesion_J_per_m2": 4.13, "work_to_part_J_per_m2": 4.13, "work_to_part_before_sides_relax_J_per_m2": 9.69, "work_to_part_by_PET_MAD_J_per_m2": 3.79, "given_back_as_sides_relax_J_per_m2": {"film": 0.13, "ceramic": 5.43}, "contact_angle_degrees": 48, "metal_surface_energy_J_per_m2": 2.48, "ceramic_surface_energy_mean_of_both_faces_J_per_m2": 1.69, "first_layer_above_highest_ceramic_atom_angstrom": 1.09, "first_layer_to_nearest_ceramic_atom": {"Nb–O": {"least_angstrom": 1.99, "mean_angstrom": 2.06, "film_atoms": 6, "film_atoms_near_the_least": 6, "near_means_within_angstrom": 0.35}, "Nb–Sn": {"least_angstrom": 3.06, "mean_angstrom": 3.23, "film_atoms": 6, "film_atoms_near_the_least": 5, "near_means_within_angstrom": 0.35}}, "in_the_top_angstrom_of_a_cell_of_the_bare_face": "1 O", "area_angstrom2": 45.5, "film_principal_strains": [0.0183, -0.0298], "angle_as_laid_between_film_shortest_in_plane_bond_and_face_shortest_repeat_degrees": 16.5, "k_mesh": [5, 3, 1], "electron_barrier_with_HSE06_edges_eV": -0.85, "ceramic_HSE06_gap_on_its_mesh_eV": 2.92, "barrier_range_over_the_middle_atoms_eV": 0.26, "barrier_definition": "The bulk's HSE06 conduction edge, lined up on the electrostatic potential at the slab's middle atoms, less the slab's r²SCAN+rVV10 Fermi level. The range is the span of those atoms' line-ups. That span is between single sites of a thin, relaxed slab, and isn't the mean's error. In 173 test designs the innermost atoms alone moved the mean by at most about 0.25 eV.", "bulk_HSE06_and_r2SCAN_edges_seconds_on_16_CPUs": 33, "structure_relaxed_by_PET_MAD": {"cell_angstrom": [[-4.746, 3.197, 0.0], [-4.746, -6.395, 0.0], [0.0, 0.0, 29.165]], "elements": ["O", "O", "O", "Sn", "Sn", "Sn", "O", "O", "O", "O", "O", "O", "Sn", "Sn", "Sn", "O", "O", "O", "O", "O", "O", "Sn", "Sn", "Sn", "O", "O", "O", "O", "O", "O", "Sn", "Sn", "Sn", "O", "O", "O", "Nb", "Nb", "Nb", "Nb", "Nb", "Nb", "Nb", "Nb", "Nb", "Nb", "Nb", "Nb", "Nb", "Nb", "Nb", "Nb", "Nb", "Nb", "Nb", "Nb", "Nb", "Nb", "Nb", "Nb"], "positions_angstrom": [[-4.074, -4.796, 5.5], [-4.074, 1.599, 5.5], [-4.074, -1.598, 5.5], [-4.683, -3.197, 6.531], [-9.429, -3.197, 6.531], [-4.683, 0.0, 6.531], [-5.791, -1.598, 7.392], [-5.791, -4.796, 7.392], [-5.791, 1.599, 7.392], [-8.089, -3.197, 8.046], [-3.343, 0.0, 8.046], [-3.343, -3.197, 8.046], [-7.12, -1.599, 8.936], [-2.374, 1.599, 8.936], [-2.374, -1.599, 8.936], [-6.197, -3.197, 9.857], [-1.451, -0.0, 9.857], [-6.197, -0.0, 9.857], [-3.811, -4.79, 10.437], [-3.803, 1.599, 10.436], [-3.812, -1.598, 10.423], [-4.752, -3.191, 11.305], [-0.005, 0.0, 11.302], [-4.749, -0.002, 11.297], [-5.637, -1.59, 12.294], [-5.617, -4.801, 12.334], [-5.608, 1.597, 12.33], [-7.994, -3.185, 12.746], [-3.287, -0.034, 12.777], [-3.307, -3.163, 12.8], [-7.141, -1.567, 13.691], [-7.167, -4.815, 13.686], [-2.36, -1.592, 13.78], [-5.21, -3.24, 15.43], [0.514, -0.076, 15.443], [-4.692, -0.089, 15.676], [-6.503, -0.599, 16.562], [-8.747, 1.127, 16.62], [-9.475, -1.663, 16.442], [-10.215, -4.46, 16.587], [-7.093, -3.256, 16.348], [-12.426, -2.722, 16.602], [-4.723, -0.051, 19.003], [-7.094, 1.541, 18.94], [-7.936, -1.132, 18.885], [-8.653, -3.824, 18.91], [-10.28, 0.514, 18.902], [-11.001, -2.182, 18.89], [-6.306, -0.586, 21.335], [-8.679, 1.012, 21.335], [-9.47, -1.652, 21.335], [-10.261, -4.317, 21.335], [-7.097, -3.251, 21.335], [-12.634, -2.718, 21.335], [-4.724, -0.053, 23.665], [-7.097, 1.546, 23.665], [-7.888, -1.119, 23.665], [-8.679, -3.784, 23.665], [-10.261, 0.48, 23.665], [-11.052, -2.185, 23.665]]}, "structure_relaxed_by_DFT": {"cell_angstrom": [[-4.746, 3.197, 0.0], [-4.746, -6.395, 0.0], [0.0, 0.0, 29.165]], "elements": ["O", "O", "O", "Sn", "Sn", "Sn", "O", "O", "O", "O", "O", "O", "Sn", "Sn", "Sn", "O", "O", "O", "O", "O", "O", "Sn", "Sn", "Sn", "O", "O", "O", "O", "O", "O", "Sn", "Sn", "Sn", "O", "O", "O", "Nb", "Nb", "Nb", "Nb", "Nb", "Nb", "Nb", "Nb", "Nb", "Nb", "Nb", "Nb", "Nb", "Nb", "Nb", "Nb", "Nb", "Nb", "Nb", "Nb", "Nb", "Nb", "Nb", "Nb"], "positions_angstrom": [[-4.074, -4.796, 5.5], [-4.074, 1.599, 5.5], [-4.074, -1.598, 5.5], [-4.683, -3.197, 6.531], [-9.429, -3.197, 6.531], [-4.683, 0.0, 6.531], [-5.791, -1.598, 7.392], [-5.791, -4.796, 7.392], [-5.791, 1.599, 7.392], [-8.089, -3.197, 8.046], [-3.343, 0.0, 8.046], [-3.343, -3.197, 8.046], [-7.12, -1.599, 8.936], [-2.374, 1.599, 8.936], [-2.374, -1.599, 8.936], [-6.197, -3.197, 9.857], [-1.451, 0.0, 9.857], [-6.197, 0.0, 9.857], [-3.825, -4.786, 10.401], [-3.822, 1.594, 10.394], [-3.824, -1.602, 10.393], [-4.743, -3.191, 11.312], [-0.004, -0.001, 11.293], [-4.74, -0.004, 11.302], [-5.632, -1.59, 12.295], [-5.607, -4.798, 12.324], [-5.6, 1.592, 12.32], [-7.983, -3.188, 12.678], [-3.24, -0.033, 12.727], [-3.277, -3.163, 12.788], [-7.15, -1.597, 13.689], [-7.172, -4.802, 13.676], [-2.346, -1.584, 13.776], [-5.212, -3.257, 15.401], [0.49, -0.075, 15.392], [-4.701, -0.166, 15.392], [-6.361, -0.601, 16.547], [-8.681, 1.057, 16.559], [-9.499, -1.678, 16.474], [-10.372, -4.385, 16.494], [-7.114, -3.26, 16.316], [-12.635, -2.718, 16.558], [-4.746, -0.052, 18.922], [-7.118, 1.537, 18.889], [-7.917, -1.136, 18.858], [-8.684, -3.794, 18.888], [-10.291, 0.475, 18.89], [-11.064, -2.196, 18.855], [-6.321, -0.591, 21.236], [-8.694, 1.008, 21.236], [-9.485, -1.657, 21.236], [-10.276, -4.322, 21.236], [-7.112, -3.256, 21.236], [-12.649, -2.723, 21.236], [-4.739, -0.058, 23.566], [-7.112, 1.54, 23.566], [-7.903, -1.124, 23.566], [-8.694, -3.789, 23.566], [-10.276, 0.475, 23.566], [-11.067, -2.19, 23.566]]}, "notes_on_the_results": {"known_limit": "The size of a negative barrier is unsure. Such a value says only that this method finds no barrier, with r²SCAN+rVV10's Fermi level above even HSE06's bulk conduction edge. Electrons can then enter the ceramic and bend its bands over 1 to 3 nm, so the value depends on the depth at which it's read, which here is the middle of a thin slab. On TiO₂ and titanates, and less so on NaTaO₃ and WO₃, a negative value may come more from the line-up than from bending, as it depends on which atoms place the edge. Which atoms place the edge correctly wasn't established.", "warnings": ["This interface has reacted: the film has pulled 3 O out of place, breaking each one's shortest bond to the ceramic. So these works are not those of an intact interface.", "The ceramic's top, from which the height is taken, is at its highest O, and 0.66 Å above the bare face's. Of the atoms in its outer 1 Å, 3 of 3 O have risen by 0.65 to 0.66 Å. The rest have kept their heights within 0.1 Å.", "Relaxed from where they part, the two sides would give 6.09 J/m². The work to part is less, since a side lies lower when it's relaxed as it was first made.", "The ceramic itself would cleave for less than the work of adhesion, at 3.38 J/m².", "By PET-MAD's energies of known phases, these two would react, by 0.69 eV an atom. This is their contact before any new phase has grown."]}, "run_times": ["search of a film's placings with PET-MAD (60 atoms): 73 s on 16 vCPUs (AMD EPYC).", "r²SCAN+rVV10 relaxation of a slab, 6 runs (24 to 60 atoms): 42 to 739 s each on 16 vCPUs (AMD EPYC, Intel Xeon).", "r²SCAN+rVV10 levels of a slab (60 atoms): 32 s on 16 vCPUs (AMD EPYC)."]}